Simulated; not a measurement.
{"material": "amorphous SiO₂/largely crystalline HfO₂ with an oxide layer of 75% Tc and 25% Ba", "family": "dipole layers between amorphous silica and largely crystalline hafnia", "design": {"dopant": "Tc", "codopant": "Ba", "share": 25}, "added_cations_1e14_per_cm2": {"Ba": 1.81, "Tc": 5.44}, "method": "Learned potentials made this structure. NEP89 quenched the two films, and PET-MAD relaxed them, and then, with every mass set to 25 u, melted the middle of the stack at 5000 K, held it at 3200 K for 4.5 ps, cooled it to 1400 K in 9 ps and then to 100 K, and relaxed it. r²SCAN at 500 eV (PAW, Γ point, dipole correction) then relaxed it for up to 12 steps, towards 0.12 eV/Å. Atoms tagged 0 stayed where the potentials put them, and those tagged 2 moved as one body. The undoped stacks' and crystalline oxides' values were calculated beforehand in the DFT code, with the same PAW files. A threshold shift is the vacuum step of a blank, which is the same stack with a layer of HfO₂, less this stack's. In trials with Tc alone, no chain of bonds joined the silica to the hafnia in 8 of 11 cells. The shift of such a cell is that of two separate faces with the oxide between them, and not of a bonded gate stack.", "check_against_measurements": "This method missed its check: for six elements, differences between mean shifts were 0.32 V off, where 0.25 was allowed and predicting no change gives 0.44. That supports a large change's direction, and not its size. The other quantities are unchecked. No measured shift was compared for Ba. No measured shift was compared for Tc.", "limits": "There is no silicon channel, gate metal or fixed charge, and the layer was put at the interface by hand. The potentials have no explicit long-range electrostatics. PET-MAD's energies favour large dipoles more than r²SCAN's do, so it probably exaggerates differences between layers. The slab's free faces can set its gap. The melt's height is fixed by an assumed volume for each oxide, which the added thickness mostly repeats.", "note": "This is one small glass. Its step scatters from glass to glass by 0.6 to 1.2 V, depending on the layer, so only the mean of many is a prediction. A state's shares are as the DFT code divides it among the atoms, and another division would give other shares.", "zero_of_the_shifts": "The blank only adds HfO₂ to HfO₂, which should shift nothing, yet its vacuum step lies 0.26 ± 0.05 V from that of the stack with no layer, for an unknown cause. So the zero of these shifts is unsure by about that much, and those from the blank were mostly more negative than the measured ones.", "left_out_of_the_mean_because": "the gap was under 0.2 eV", "r2SCAN": {"vacuum_step_hafnia_less_silica_eV": 3.454, "slab_gap_eV": 0.056, "highest_filled_state_shares": {"Si": 0.0, "O": 0.95, "Hf": 0.04, "Tc": 0.0, "Ba": 0.0}, "lowest_empty_state_shares": {"Si": 0.41, "O": 0.59, "Hf": 0.0, "Tc": 0.0, "Ba": 0.0}, "threshold_shift_V": -5.055, "largest_force_left_eV_per_angstrom": 0.116, "dopants": {"Ba": {"effective_coordination_number": 6.88, "oxygen_bond_angstrom": 2.779, "share_of_its_oxygens_on_Si": 0.0, "share_of_its_oxygens_on_Hf": 0.79}, "Tc": {"effective_coordination_number": 4.11, "oxygen_bond_angstrom": 1.737, "share_of_its_oxygens_on_Si": 0.04, "share_of_its_oxygens_on_Hf": 0.46}}, "Si_O_Si_bridges": 47, "oxygens_on_one_Si": 1, "O_O_bonds": 0}, "structure_from_the_learned_potentials": {"cell_angstrom": [10.5, 10.5, 32.0], "elements": "Si Si Si Si O Si O O O O O O O O Si O Si O O O O Si Si O Si O Si Si O Si O Si O O Si O O Si Si O Si O O O Si O Si O O O O O O O O Si O O O Si O O O O O O Si O O O Si O O O O Hf Hf Hf O O Hf O Hf O Hf O O Hf O O Hf Hf O O Hf Hf O O Hf Hf O O O O Hf O O Hf O Hf O O Hf O O O O O O O Hf O O O O Hf Hf O O O O O Hf Hf O O O O O O O O Hf Hf Tc Tc O O O O O O O O O Tc Ba O O O O O O O O O O Tc O O Tc Tc Ba O O", "tags": "1011010101001010100110011001000000101001000111001101111100101101010111101222222221111221111221211111112211122121212122121112112122111222121222221111111111111111111111111111111", "positions_angstrom": [[5.085, 10.098, 11.913], [0.029, 0.477, 6.366], [3.79, 2.144, 11.747], [1.348, 1.17, 10.03], [0.359, 4.674, 5.727], [9.241, 2.534, 11.126], [9.82, 3.483, 7.749], [8.599, 1.189, 11.761], [0.684, 6.24, 7.936], [6.065, 5.096, 13.34], [0.181, 1.954, 5.714], [3.672, 9.9, 8.018], [10.276, 7.582, 10.145], [10.15, 7.222, 5.738], [4.433, 3.979, 9.619], [7.643, 7.976, 5.816], [9.98, 6.695, 8.89], [6.54, 6.491, 7.614], [8.519, 3.264, 5.446], [4.799, 10.252, 10.317], [1.348, 8.131, 12.196], [5.299, 6.483, 8.626], [2.772, 0.63, 7.417], [3.315, 3.526, 12.514], [8.212, 10.129, 11.475], [7.267, 3.893, 7.668], [9.726, 9.904, 8.887], [2.727, 4.846, 11.723], [4.418, 3.445, 8.117], [9.18, 8.419, 6.242], [9.658, 9.838, 5.566], [4.358, 3.107, 6.547], [4.987, 6.878, 5.535], [2.139, 1.494, 8.645], [10.215, 4.99, 12.698], [1.559, 10.446, 6.574], [4.093, 8.878, 12.435], [0.732, 6.16, 6.306], [6.57, 6.749, 6.025], [5.278, 7.994, 9.183], [3.713, 6.039, 6.198], [9.44, 8.628, 7.861], [3.912, 6.239, 7.802], [4.778, 2.715, 10.569], [4.138, 9.131, 9.371], [3.283, 6.354, 12.03], [8.556, 4.02, 8.623], [9.779, 0.637, 7.81], [4.642, 1.026, 12.574], [7.851, 1.061, 17.248], [2.232, 6.563, 5.805], [0.17, 2.204, 10.431], [5.448, 5.272, 9.691], [9.298, 9.088, 12.125], [8.313, 3.169, 9.949], [10.298, 7.857, 11.822], [7.074, 5.351, 5.375], [8.817, 5.601, 8.946], [9.348, 3.712, 12.227], [9.993, 3.36, 6.138], [9.65, 6.467, 12.348], [2.466, 1.311, 11.197], [3.708, 4.437, 5.85], [0.583, 10.192, 9.778], [3.584, 1.677, 6.458], [1.142, 4.88, 11.98], [7.146, 3.866, 6.044], [2.984, 4.534, 10.14], [2.933, 8.358, 10.161], [8.426, 9.908, 9.848], [2.925, 7.93, 11.749], [5.812, 2.971, 5.813], [10.271, 9.727, 16.433], [0.651, 6.542, 26.572], [7.654, 6.541, 26.565], [4.154, 10.422, 25.094], [5.903, 2.587, 26.195], [7.653, 10.424, 25.096], [5.903, 4.058, 24.802], [9.406, 6.586, 24.609], [9.402, 2.587, 26.202], [5.755, 3.261, 17.587], [0.532, 9.416, 21.11], [7.638, 5.267, 22.986], [2.751, 6.773, 22.486], [5.904, 6.585, 24.609], [9.404, 4.058, 24.811], [1.242, 4.065, 21.422], [1.86, 0.631, 20.621], [0.787, 5.566, 22.944], [9.312, 6.332, 22.36], [7.654, 5.172, 25.092], [7.649, 3.735, 26.622], [2.467, 5.615, 20.833], [0.654, 5.174, 25.098], [7.997, 6.911, 18.693], [3.055, 3.605, 17.646], [9.314, 0.327, 20.788], [7.947, 0.401, 19.165], [2.325, 1.202, 22.496], [8.006, 6.379, 20.56], [4.193, 1.37, 16.283], [2.4, 1.338, 24.612], [2.402, 9.31, 24.811], [9.223, 1.367, 22.498], [7.295, 7.877, 22.714], [4.148, 0.208, 22.906], [0.651, 10.425, 25.098], [5.905, 1.335, 24.612], [5.98, 6.318, 22.297], [2.4, 6.589, 24.614], [9.674, 7.141, 17.53], [4.153, 5.173, 25.093], [6.707, 9.834, 12.025], [4.155, 6.539, 26.568], [6.004, 4.775, 20.892], [9.402, 9.309, 24.806], [4.154, 3.732, 26.62], [8.055, 2.784, 21.939], [5.904, 9.307, 24.805], [6.011, 9.322, 22.387], [8.002, 8.886, 18.957], [9.89, 7.94, 21.514], [0.653, 1.292, 26.573], [0.593, 10.455, 22.928], [7.87, 4.207, 20.476], [2.403, 2.586, 26.198], [7.492, 2.459, 19.411], [7.652, 8.983, 26.622], [0.65, 8.984, 26.623], [1.281, 5.291, 16.674], [2.113, 8.376, 21.568], [7.799, 2.977, 17.423], [2.402, 7.837, 26.199], [4.154, 8.982, 26.622], [0.653, 3.735, 26.625], [9.815, 4.744, 21.046], [7.653, 1.292, 26.571], [7.542, 0.13, 23.009], [4.152, 1.29, 26.567], [2.403, 4.059, 24.809], [9.403, 1.338, 24.615], [5.904, 7.835, 26.195], [9.402, 7.836, 26.195], [0.58, 4.084, 15.72], [6.359, 5.232, 15.002], [8.077, 4.826, 18.421], [7.275, 3.806, 15.539], [1.873, 8.015, 17.105], [4.258, 5.329, 23.007], [10.289, 4.919, 14.309], [2.93, 2.947, 21.929], [1.716, 3.017, 15.124], [4.516, 7.845, 22.705], [1.867, 1.236, 17.565], [5.546, 8.878, 19.141], [3.432, 6.087, 18.413], [0.601, 9.869, 19.07], [1.205, 2.837, 19.678], [0.244, 7.549, 14.919], [3.863, 8.831, 19.0], [4.878, 5.374, 15.853], [5.992, 7.34, 18.206], [4.202, 1.521, 19.117], [5.733, 7.897, 20.686], [7.314, 6.6, 15.316], [9.818, 3.268, 16.554], [0.96, 1.176, 18.98], [5.928, 10.215, 18.127], [0.481, 2.468, 22.473], [0.272, 8.129, 16.511], [4.249, 2.362, 17.644], [5.477, 2.615, 22.326], [6.262, 10.229, 20.488], [9.815, 1.537, 18.548]]}, "structure_after_r2SCAN": {"cell_angstrom": [10.5, 10.5, 32.0], "elements": "Si Si Si Si O Si O O O O O O O O Si O Si O O O O Si Si O Si O Si Si O Si O Si O O Si O O Si Si O Si O O O Si O Si O O O O O O O O Si O O O Si O O O O O O Si O O O Si O O O O Hf Hf Hf O O Hf O Hf O Hf O O Hf O O Hf Hf O O Hf Hf O O Hf Hf O O O O Hf O O Hf O Hf O O Hf O O O O O O O Hf O O O O Hf Hf O O O O O Hf Hf O O O O O O O O Hf Hf Tc Tc O O O O O O O O O Tc Ba O O O O O O O O O O Tc O O Tc Tc Ba O O", "tags": "1011010101001010100110011001000000101001000111001101111100101101010111101222222221111221111221211111112211122121212122121112112122111222121222221111111111111111111111111111111", "positions_angstrom": [[5.114, 10.09, 11.918], [0.029, 0.477, 6.366], [3.815, 2.134, 11.754], [1.357, 1.161, 10.039], [0.359, 4.674, 5.727], [9.248, 2.526, 11.118], [9.82, 3.483, 7.749], [8.627, 1.173, 11.748], [0.684, 6.24, 7.936], [6.332, 5.188, 12.902], [0.181, 1.954, 5.714], [3.672, 9.9, 8.018], [10.292, 7.569, 10.175], [10.15, 7.222, 5.738], [4.431, 3.975, 9.631], [7.643, 7.976, 5.816], [10.003, 6.67, 8.94], [6.54, 6.491, 7.614], [8.519, 3.264, 5.446], [4.826, 10.249, 10.313], [1.38, 8.159, 12.152], [5.299, 6.483, 8.626], [2.772, 0.63, 7.417], [3.362, 3.52, 12.505], [8.242, 10.112, 11.498], [7.267, 3.893, 7.668], [9.726, 9.904, 8.887], [2.743, 4.84, 11.753], [4.418, 3.445, 8.117], [9.18, 8.419, 6.242], [9.658, 9.838, 5.566], [4.358, 3.107, 6.547], [4.987, 6.878, 5.535], [2.139, 1.494, 8.645], [10.232, 4.958, 12.756], [1.559, 10.446, 6.574], [4.119, 8.87, 12.406], [0.732, 6.16, 6.306], [6.57, 6.749, 6.025], [5.291, 8.003, 9.147], [3.713, 6.039, 6.198], [9.44, 8.628, 7.861], [3.912, 6.239, 7.802], [4.783, 2.696, 10.546], [4.153, 9.134, 9.378], [3.306, 6.352, 12.009], [8.556, 4.02, 8.623], [9.779, 0.637, 7.81], [4.676, 1.021, 12.558], [7.888, 0.985, 16.792], [2.232, 6.563, 5.805], [0.177, 2.192, 10.412], [5.448, 5.267, 9.676], [9.32, 9.067, 12.134], [8.32, 3.123, 9.912], [10.323, 7.824, 11.898], [7.074, 5.351, 5.375], [8.817, 5.601, 8.946], [9.368, 3.728, 12.16], [9.993, 3.36, 6.138], [9.664, 6.421, 12.342], [2.488, 1.304, 11.186], [3.708, 4.437, 5.85], [0.6, 10.186, 9.752], [3.584, 1.677, 6.458], [1.169, 4.861, 12.027], [7.146, 3.866, 6.044], [2.988, 4.528, 10.153], [2.961, 8.342, 10.148], [8.44, 9.902, 9.854], [2.947, 7.922, 11.749], [5.812, 2.971, 5.813], [10.623, 9.458, 16.001], [0.766, 6.126, 26.248], [7.77, 6.126, 26.241], [4.269, 10.007, 24.77], [6.019, 2.172, 25.871], [7.769, 10.009, 24.772], [6.019, 3.642, 24.478], [9.521, 6.171, 24.285], [9.518, 2.171, 25.877], [5.66, 3.16, 17.238], [0.677, 8.98, 20.808], [7.754, 4.846, 22.619], [2.858, 6.333, 22.191], [6.02, 6.17, 24.285], [9.52, 3.643, 24.487], [1.32, 3.634, 21.083], [2.01, 0.182, 20.314], [0.897, 5.15, 22.612], [9.438, 5.959, 22.075], [7.77, 4.757, 24.768], [7.765, 3.319, 26.298], [2.594, 5.17, 20.548], [0.769, 4.759, 24.773], [8.324, 6.664, 18.485], [3.025, 3.214, 17.478], [9.557, 0.077, 20.35], [8.128, 0.152, 18.697], [2.442, 0.805, 22.187], [8.098, 6.044, 20.31], [4.306, 1.103, 15.935], [2.516, 0.923, 24.288], [2.518, 8.895, 24.487], [9.34, 0.972, 22.147], [7.39, 7.516, 22.428], [4.282, -0.181, 22.554], [0.767, 10.009, 24.774], [6.021, 0.92, 24.288], [6.1, 5.965, 22.011], [2.515, 6.174, 24.29], [9.976, 6.897, 17.185], [4.269, 4.758, 24.769], [6.73, 9.822, 12.006], [4.271, 6.124, 26.243], [6.054, 4.475, 20.47], [9.518, 8.894, 24.482], [4.27, 3.317, 26.296], [8.162, 2.394, 21.563], [6.02, 8.892, 24.481], [6.125, 8.975, 22.026], [8.276, 8.639, 18.62], [9.961, 7.549, 21.151], [0.768, 0.877, 26.248], [0.696, 10.056, 22.591], [7.98, 3.893, 20.192], [2.519, 2.171, 25.874], [7.621, 2.206, 19.023], [7.767, 8.568, 26.298], [0.766, 8.569, 26.299], [1.43, 4.989, 16.599], [2.223, 7.936, 21.281], [7.685, 2.854, 17.1], [2.518, 7.422, 25.875], [4.27, 8.566, 26.297], [0.769, 3.32, 26.301], [9.926, 4.401, 20.686], [7.769, 0.877, 26.247], [7.681, -0.252, 22.649], [4.268, 0.875, 26.242], [2.519, 3.644, 24.484], [9.518, 0.922, 24.291], [6.019, 7.42, 25.871], [9.518, 7.421, 25.871], [0.62, 3.852, 15.68], [6.539, 5.268, 14.595], [8.21, 4.609, 18.092], [7.38, 3.818, 15.155], [2.184, 7.718, 16.71], [4.39, 4.915, 22.676], [10.236, 4.746, 14.339], [3.038, 2.52, 21.519], [1.687, 2.794, 14.941], [4.637, 7.446, 22.337], [2.232, 0.746, 17.44], [5.821, 8.548, 18.761], [4.19, 5.443, 18.582], [0.855, 9.298, 18.755], [1.111, 2.318, 19.362], [0.556, 7.226, 14.564], [4.156, 8.414, 18.52], [5.028, 5.392, 15.364], [6.38, 7.0, 17.87], [4.496, 1.201, 18.8], [5.89, 7.57, 20.325], [7.488, 6.615, 14.977], [9.915, 3.017, 16.542], [1.086, 0.637, 18.687], [6.207, 9.906, 17.749], [0.602, 2.092, 22.192], [0.591, 7.855, 16.166], [4.265, 2.027, 17.347], [5.587, 2.262, 22.048], [6.448, 9.894, 20.12], [10.017, 0.797, 17.933]]}, "run_times": ["melt and quench of 2 cells with the learned potential PET-MAD, 64 runs (175 atoms): 2,248 to 10,662 s each on 4 vCPUs (AMD EPYC, Intel Xeon).", "r²SCAN relaxation, 127 runs (175 atoms): 218 to 2,602 s each on 16 vCPUs (AMD EPYC, Intel Xeon).", "HSE06 single point, 2 runs (175 atoms): 895 to 1,028 s each on 16 vCPUs (AMD EPYC)."]}